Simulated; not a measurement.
{"formula": "C11H16Cl3N3OV", "space_group": "P2_1", "property": "magnetic ground state among collinear orders", "method": {"name": "r²SCAN+rVV10", "program": "dft", "known_error": "On insulators without a U in our tests, it told rightly whether a magnet has a net moment or is an antiferromagnet in 124 of 135, missed measured ordered moments by 0.4 μB on average, and gave an order to 9 of 22 that really have none. Its competing phases and elements may have used any of our builds. Put on one zero, their energies agreed within 0.13 meV per atom in nine of ten, but about one magnetic run in fifty ended in another state."}, "notes": ["The moments are spins alone, and a site's is that within a sphere whose radius is about 0.4 of its atom's shortest bond.", "Without a U, the gap in r²SCAN+rVV10 of a compound with moments on an open d shell can be several times too narrow."], "caution": "Some of these results are doubtful; see the notes after them.", "values": {"magnetic_order": "ferromagnetic", "kind_of_order_is_decided_in_this_method": false, "net_moment_μB_per_formula_unit": 1.0, "magnetisation_T": 0.032, "site_moments_μB": {"V": 0.67, "O": -0.12}, "list_of_orders": [{"order": "spins opposed in half of the V–V pairs at 7.47 Å, half at 7.52 Å and none at 8.46 Å", "energy_meV_per_magnetic_atom": -0.1}, {"order": "spins opposed in half of the V–V pairs at 7.47 Å, half at 7.52 Å and all at 8.46 Å", "energy_meV_per_magnetic_atom": -0.1}, {"order": "spins opposed in all of the V–V pairs at 7.47 Å, none at 7.52 Å and none at 8.46 Å", "energy_meV_per_magnetic_atom": 0.0}, {"order": "spins opposed in all of the V–V pairs at 7.47 Å, all at 7.52 Å and all at 8.46 Å", "energy_meV_per_magnetic_atom": 0.0}, {"order": "parallel spins", "energy_meV_per_magnetic_atom": 0}]}, "structure": {"cell": {"a": 8.463, "b": 7.62, "c": 11.69, "beta": 102.14}, "sites": [["N", "2a", 0.0487, 0, 0.3898], ["N", "2a", 0.0411, 0.4285, 0.3162], ["N", "2a", 0.1871, 0.0599, 0.8892], ["H", "2a", 0.0157, 0.3904, 0.5956], ["H", "2a", -0.0058, 0.7944, 0.207], ["H", "2a", 0.0359, 0.588, 0.6539], ["H", "2a", 0.1031, 0.0528, 0.4701], ["H", "2a", 0.125, 0.2186, 0.1248], ["H", "2a", 0.138, 0.3954, 0.0272], ["H", "2a", 0.1842, 0.7239, 0.0759], ["H", "2a", 0.3189, 0.2961, 0.1064], ["H", "2a", 0.3592, 0.1042, 0.4232], ["H", "2a", 0.3746, 0.6214, 0.382], ["H", "2a", 0.3883, 0.435, 0.4753], ["H", "2a", 0.4151, 0.4118, 0.3284], ["H", "2a", 0.3835, 0.3337, 0.8529], ["H", "2a", 0.463, 0.7139, 0.0504], ["H", "2a", 0.4513, 0.5352, 0.7063], ["H", "2a", 0.5133, 0.4404, 0.9696], ["V", "2a", 0.2435, 0.914, 0.751], ["C", "2a", 0.1155, 0.8472, 0.2235], ["C", "2a", 0.1659, 0.9554, 0.3191], ["C", "2a", 0.178, 0.4523, 0.3474], ["C", "2a", 0.1892, 0.1509, 0.9681], ["C", "2a", 0.1931, 0.2718, 0.0629], ["C", "2a", 0.2223, 0.8074, 0.152], ["C", "2a", 0.321, 0.0234, 0.346], ["C", "2a", 0.349, 0.4812, 0.3854], ["C", "2a", 0.3789, 0.8758, 0.1753], ["C", "2a", 0.4269, 0.9829, 0.2735], ["C", "2a", 0.4929, 0.8378, 0.0966], ["O", "2a", 0.4319, 0.9216, 0.8027], ["Cl", "2a", 0.1778, 0.6581, 0.8442], ["Cl", "2a", 0.2223, 0.1818, 0.6348], ["Cl", "2a", 0.2404, 0.7508, 0.5799]], "relaxed_in": "r²SCAN+rVV10", "starting_structure": "a measured one from the Crystallography Open Database"}, "ground_state": {"method": "r²SCAN+rVV10", "program": "dft", "energy_above_hull_meV_per_atom": 194}, "notes_on_the_results": {"notes": ["By their coarse meshes of k-points, the list's energies can be several meV off.", "Its volume ends 6% smaller than in the measured structure from which it began. The calculation leaves out thermal and zero-point expansion.", "The magnetic order is undecided, since the lowest states are too close to rank with confidence. One of them has opposed spins and no net moment, and the values are for another. The spins lie 7.5 Å or more apart and hardly couple, so they would be paramagnetic at all but the lowest temperatures.", "This is the lowest state found from 11 collinear starts. The list's distances and energies, per V, are from rougher runs with fewer k-points, on the structure relaxed from parallel spins. The differences below zero are too small for those runs to tell, and the lowest had no final run. The list leaves out further states, from 0.0 up."]}}